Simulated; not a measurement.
{"formula": "La2NiCu3As4", "space_group": "P-4m2", "property": "optical response and colour of a metal", "method": {"name": "r²SCAN", "program": "dft", "known_error": "In our tests on 21 metals, its reflectance near 633 nm missed the measured one by 4 percentage points in the median, but by 19 to 28 in copper, TiN and AuAl₂, and in an earlier test by 38 in VN."}, "notes": ["The spectrum is that of independent particles, without local fields or spin–orbit coupling. The free electrons' damping isn't calculated, but taken as 0.1 eV. The transitions between bands are smeared by 0.1 eV, and their lifetimes, which would smooth peaks and dips, are left out.", "A reflectance is a flat surface's at normal incidence, and the colour is that of its mirror reflection in daylight. They and ε are means over polarisations. The film is free-standing and has that mean ε, and the sunlight is AM1.5G. The sphere is far smaller than the wavelength, and a value for a range is a mean over photon energy.", "r²SCAN puts the filled d bands of Cu too high, so any transitions from them begin too low, in a true metal by some tenths of an eV. r²SCAN misplaces the f levels of La, so the transitions from or to them are unreliable.", "The lowest plasmon is taken as the first energy at which ε₁ rises through zero with an ε₂ under 2, or under 5 if that zero is sharp. The strongest peak of energy loss can lie far higher. Over 8 eV ε₁ often grazes zero, so the plasmon can be many eV wide, and another zero could have counted. Its energy hasn't been tested against measurement."], "structure": {"cell": {"a": 4.329, "c": 9.621}, "sites": [["La", "2g", 0, 0.5, 0.2418], ["Ni", "1a", 0, 0, 0], ["Cu", "1b", 0.5, 0.5, 0], ["Cu", "2g", 0, 0.5, 0.6236], ["As", "1c", 0.5, 0.5, 0.5], ["As", "1d", 0, 0, 0.5], ["As", "2g", 0, 0.5, 0.8741]], "relaxed_in": "r²SCAN", "starting_structure": "a calculated one from the Alexandria database"}, "values": {"unscreened_plasma_energy_of_free_electrons_eV": 4.23, "least_unscreened_plasma_energy_over_polarisations_eV": 2.14, "polarisation_of_plasmon_and_onset": "across c", "lowest_plasmon_eV": 15.48, "interband_onset_eV": null, "reflectance_percent": {"450 nm": 48, "550 nm": 52, "633 nm": 53, "650 nm": 53}, "permittivity_at_633_nm": {"ε1": 2.5, "ε2": 21}, "interband_ε2": {"0.5 eV": 49, "0.75 eV": 29, "1 eV": 17, "1.25 eV": 14, "1.5 eV": 18, "2 eV": 20, "3 eV": 11, "5 eV": 8.2}, "colour_CIELAB": {"L*": 77, "a*": 0, "b*": 4, "C*": 4}, "sunlight_absorbed_by_an_opaque_piece_percent": 46, "daylight_through_a_10_nm_film_percent": 25, "width_of_hyperbolic_range_eV": 0.0, "absorption_of_a_small_sphere_in_water_um2_per_um3": {"400 to 700 nm": 16, "700 to 1350 nm": 5.8}, "mean_interband_ε2_from_800_to_2500_nm": 23}, "ground_state": {"method": "r²SCAN", "program": "dft", "energy_above_hull_meV_per_atom": 63, "magnetic_order": "none"}, "notes_on_the_results": {"notes": ["The free electrons' plasma energy is 4.23 eV (5.0 across c and 2.1 along c). The plasmon is given for light polarised across c, where the crystal conducts best. That polarisation's ε₁ first rises through zero at 1.43 eV, but with an ε₂ of 17 that is too damped to count as a plasmon. The lowest zero that is sharp, or has little loss, is the plasmon at 15.48 eV.", "Up to 8 eV, the mean ε₂ of the transitions between bands has local peaks of 21 at 1.8 eV and 9.7 at 6.0 eV. For light polarised across c, the ε₂ of the transitions between bands is already over 1 at 0.3 eV, the lowest energy that is looked at, so no onset is given. A clear window, in which it stays under 1 just above the plasmon, is looked for only where the plasmon lies under 5 eV.", "At 633 nm, by axis, ε is −0.89 + 19i across c and 9.4 + 23i along c. Depending on the polarisation, it reflects 54% across c and 52% along c, a contrast of 2 points.", "The absorption of a small sphere of it in water has no strong, clear peak between 0.5 and 5 eV, but rises to 58 μm² per μm³ by 5 eV. The sphere's plasmon needs ε₁ near −3.5 and a small ε₂.", "From 1.84 eV to 3.19 eV, ε₁ is negative for one polarisation and positive for another, and that is the widest of several such stretches. But to count as hyperbolic it has to be larger in size than ε₂ in both, and no such range is 0.05 eV wide. Within that stretch it comes nearest at 2.76 eV, where ε is −2.1 + 13i across c and 2.7 + 14i along c."]}, "run_times": {"this_property": ["r²SCAN single point with independent-particle optics (10 atoms, 300 k-points, 75-point k-mesh for the optics, 163 bands, k·p interpolation between the k-points): 1.8 min on 4 vCPUs (AMD EPYC)."]}}